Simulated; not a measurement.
{"material": "amorphous Sm₀.₇B₀.₃O₁.₅ on GaN", "family": "amorphous insulators on GaN and silicon carbide", "design": {"channel": "GaN", "host": "Sm", "guest": "B", "share": 0.3, "nitrogen": 0}, "what": "one cell of amorphous Sm₀.₇B₀.₃O₁.₅", "formula": "Sm28B12O60", "method": "Quenched from the melt with the learned potential PET-MAD, which also gave the vibrations, and relaxed with its cell in r²SCAN (our DFT code). The gap with vibrations is from one snapshot, so its difference from the gap at rest is noisy. A gap is at Γ. It passes over one filled level for every 20 anions, and up to as many empty ones that are spread over fewer than ten atoms. The optical permittivity is from r²SCAN in VASP.", "check_against_measurements": {"summary": "Barriers for holes were compared with 18 photoemission values from three groups, mostly of simple oxides on GaN. A change of insulator within one group's values was 0.63 eV off, against 1.03 eV for predicting no change, but among the metal oxides alone it was hardly better than predicting no change. Barriers for electrons failed the same check (1.6 eV off, no better than no change), and oxynitrides, the interface's own dipole and the other properties are unchecked.", "properties": {"barrier for holes": {"bar": "missed, with an error in a change of 0.63 eV, where 0.5 was allowed and predicting no change gives 1.03", "least_change_taken_as_resolved": "0.65 eV"}}, "failed": {"barrier for electrons": "an error in a change of 1.63 eV, against a bar of 0.50 and 1.60 for predicting no change"}}, "known_limit": "Against 12 measured cases on GaN and SiC, ten of this method's conduction edges were within about 0.8 eV, as often high as low. MgO's was about 3 eV too low, and that of an oxide of Al and Ti 1.5 eV too high. So a change in the barrier for electrons between insulators was no better than predicting none. Where our DFT code holds a lanthanide's 4f shell in the core, it uses pslibrary's PAW files with an added f projector. That projector was set by agreement with VASP, so a repeat in VASP isn't wholly independent.", "caveats": ["The learned potential treated Sm as Y. DFT has Sm with its 4f shell in the core, so the edges leave out any 4f levels.", "By our own rule, a cell is partly crystallised if its cations' strongest Bragg peak is over half a perfect crystal's. Glassy ones have 0.15 to 0.4 of it, and some lie between.", "The hybrid's gaps of these glasses can miss those of real films by about 2 eV either way. Silica's is 9.9 eV against a measured 8.9 (Afanas'ev and Stesmans, 2000), and MgO's barriers on GaN are 2.3 eV for holes and 0.1 for electrons, against a measured 1.2 and 2.8 (Supardan and colleagues, 2019)."], "quench_ps": 13.8, "partly_crystallised": false, "density_g_cm3": 5.971, "optical_permittivity_zz": 3.522, "gap_ev": {"r2scan": 4.172, "hse06": 5.2, "dielectric_dependent_pbe0": 6.242, "dielectric_dependent_pbe0_with_vibrations": 6.134}, "cations": {"B": {"anions_around": 3.0, "median_bond_angstrom": 1.372}, "Sm": {"anions_around": 6.643, "median_bond_angstrom": 2.37}}, "largest_force_left_ev_angstrom": 0.026, "structure_from_learned_potential": {"lattice_angstrom": [[11.234, 0.0, 0.0], [0.0, 11.234, 0.0], [0.0, 0.0, 11.234]], "sites_fractional": [["O", 0.7004, 0.962, 0.4712], ["Sm", 0.9279, 0.6838, 0.3547], ["O", 0.3255, 0.1656, 0.3617], ["O", 0.4859, 0.7755, 0.5235], ["Sm", 0.974, 0.2536, 0.4596], ["Sm", 0.3582, 0.6991, 0.9065], ["O", 0.3706, 0.003, 0.2364], ["Sm", 0.8592, 0.5934, 0.0357], ["O", 0.4204, 0.6259, 0.3908], ["O", 0.1113, 0.3411, 0.3412], ["B", 0.2642, 0.5948, 0.6974], ["O", 0.5234, 0.1466, 0.297], ["Sm", 0.022, 0.2372, 0.1548], ["O", 0.0209, 0.023, 0.7976], ["O", 0.1003, 0.0619, 0.1586], ["B", 0.3494, 0.2299, 0.0123], ["B", 0.632, 0.105, 0.9207], ["Sm", 0.1795, 0.9809, 0.3364], ["O", 0.7259, 0.0682, 0.8472], ["Sm", 0.697, 0.7697, 0.5641], ["O", 0.0719, 0.2395, 0.9577], ["O", 0.8602, 0.3854, 0.5885], ["Sm", 0.5216, 0.3978, 0.97], ["B", 0.4044, 0.1056, 0.2892], ["O", 0.5088, 0.5598, 0.8498], ["O", 0.2668, 0.0167, 0.7694], ["O", 0.2555, 0.5434, 0.5868], ["O", 0.8615, 0.3345, 0.79], ["O", 0.8327, 0.5009, 0.3635], ["Sm", 0.9095, 0.1678, 0.8784], ["Sm", 0.2634, 0.3638, 0.5043], ["O", 0.3978, 0.2679, 0.1128], ["B", 0.5941, 0.5909, 0.7676], ["O", 0.7794, 0.8823, 0.7099], ["O", 0.2487, 0.5408, 0.8044], ["O", 0.7223, 0.4565, 0.9785], ["O", 0.5014, 0.4918, 0.1364], ["O", 0.3325, 0.1113, 0.9849], ["O", 0.1469, 0.3944, 0.1421], ["Sm", 0.3835, 0.6311, 0.1962], ["Sm", 0.4845, 0.1658, 0.504], ["B", 0.7397, 0.9118, 0.3656], ["B", 0.7756, 0.4294, 0.2889], ["O", 0.2458, 0.7638, 0.2815], ["O", 0.0231, 0.8572, 0.2811], ["O", 0.6553, 0.2293, 0.5626], ["Sm", 0.1567, 0.0211, 0.95], ["O", 0.0641, 0.0803, 0.4557], ["Sm", 0.1587, 0.4411, 0.9492], ["Sm", 0.66, 0.4195, 0.5213], ["O", 0.4698, 0.7508, 0.0717], ["O", 0.1115, 0.2835, 0.5926], ["O", 0.3344, 0.312, 0.9179], ["O", 0.5669, 0.2036, 0.8904], ["O", 0.651, 0.2994, 0.0962], ["O", 0.5203, 0.0394, 0.662], ["O", 0.8627, 0.1353, 0.0677], ["Sm", 0.4734, 0.355, 0.2681], ["B", 0.5055, 0.6677, 0.4646], ["O", 0.9746, 0.6446, 0.1729], ["O", 0.0626, 0.6993, 0.5031], ["O", 0.2881, 0.446, 0.2978], ["B", 0.8668, 0.2982, 0.6744], ["O", 0.0077, 0.8767, 0.0032], ["O", 0.2459, 0.6083, 0.0472], ["Sm", 0.7207, 0.0667, 0.6405], ["O", 0.6701, 0.5083, 0.7152], ["B", 0.1835, 0.3977, 0.258], ["Sm", 0.6533, 0.8553, 0.868], ["O", 0.2984, 0.7153, 0.7002], ["Sm", 0.7166, 0.1625, 0.2205], ["O", 0.6097, 0.6088, 0.483], ["O", 0.8108, 0.426, 0.1654], ["O", 0.01, 0.6897, 0.7138], ["Sm", 0.868, 0.5271, 0.7463], ["O", 0.8862, 0.1805, 0.6483], ["O", 0.3332, 0.2095, 0.6202], ["Sm", 0.9251, 0.9631, 0.1575], ["O", 0.2536, 0.861, 0.0013], ["Sm", 0.1295, 0.7554, 0.1231], ["O", 0.8034, 0.7405, 0.9218], ["O", 0.6801, 0.3602, 0.3228], ["O", 0.7689, 0.7926, 0.3718], ["O", 0.8859, 0.2039, 0.2949], ["O", 0.7507, 0.9715, 0.2604], ["Sm", 0.2622, 0.7233, 0.4738], ["Sm", 0.1484, 0.0947, 0.6283], ["Sm", 0.4011, 0.1535, 0.7902], ["B", 0.9849, 0.6852, 0.595], ["O", 0.604, 0.0246, 0.0091], ["B", 0.7273, 0.3897, 0.0783], ["O", 0.9816, 0.5237, 0.9113], ["O", 0.2567, 0.9199, 0.5192], ["O", 0.4601, 0.8704, 0.8571], ["O", 0.6105, 0.709, 0.7382], ["Sm", 0.4289, 0.9372, 0.0601], ["Sm", 0.3901, 0.8889, 0.6705], ["O", 0.4699, 0.3599, 0.4686], ["Sm", 0.9429, 0.8403, 0.8194], ["O", 0.867, 0.6559, 0.5685]]}, "structure_after_r2scan": {"lattice_angstrom": [[11.518, -0.008, 0.489], [-0.008, 11.167, -0.302], [0.489, -0.302, 11.488]], "sites_fractional": [["O", 0.6895, 0.9303, 0.4796], ["Sm", 0.9417, 0.6621, 0.3544], ["O", 0.3229, 0.1877, 0.3722], ["O", 0.4814, 0.7531, 0.5137], ["Sm", 0.9581, 0.2376, 0.465], ["Sm", 0.3664, 0.7085, 0.8902], ["O", 0.3655, 0.0176, 0.2439], ["Sm", 0.8758, 0.6316, 0.0478], ["O", 0.4344, 0.6081, 0.3674], ["O", 0.0957, 0.3302, 0.3411], ["B", 0.2568, 0.6011, 0.7022], ["O", 0.5147, 0.1604, 0.2899], ["Sm", 0.0228, 0.2345, 0.1613], ["O", 0.013, 0.0232, 0.8069], ["O", 0.1011, 0.0518, 0.1645], ["B", 0.3501, 0.251, 0.0236], ["B", 0.6272, 0.1101, 0.9252], ["Sm", 0.1834, 0.9705, 0.343], ["O", 0.719, 0.0615, 0.852], ["Sm", 0.6941, 0.7459, 0.5705], ["O", 0.0647, 0.2474, 0.9618], ["O", 0.8549, 0.3822, 0.6039], ["Sm", 0.5428, 0.3976, 0.9716], ["B", 0.3986, 0.1234, 0.2944], ["O", 0.511, 0.5465, 0.8465], ["O", 0.2572, 0.0188, 0.775], ["O", 0.2499, 0.5441, 0.5951], ["O", 0.8281, 0.3387, 0.8018], ["O", 0.8355, 0.4704, 0.3596], ["Sm", 0.8956, 0.1766, 0.8902], ["Sm", 0.2526, 0.3537, 0.514], ["O", 0.4177, 0.2768, 0.1112], ["B", 0.5776, 0.6006, 0.7617], ["O", 0.7721, 0.8701, 0.7105], ["O", 0.2465, 0.5511, 0.8079], ["O", 0.7395, 0.4903, 0.9805], ["O", 0.5242, 0.5011, 0.1398], ["O", 0.3085, 0.1362, 0.9969], ["O", 0.1666, 0.3832, 0.1522], ["Sm", 0.4182, 0.6642, 0.1747], ["Sm", 0.4915, 0.17, 0.4987], ["B", 0.7303, 0.8948, 0.3666], ["B", 0.7777, 0.422, 0.2718], ["O", 0.2652, 0.7703, 0.2805], ["O", 0.0353, 0.8395, 0.2893], ["O", 0.6773, 0.2158, 0.5295], ["Sm", 0.1435, 0.0249, 0.9526], ["O", 0.0499, 0.0619, 0.4672], ["Sm", 0.1613, 0.4498, 0.9643], ["Sm", 0.6784, 0.4161, 0.5086], ["O", 0.4986, 0.782, 0.035], ["O", 0.0963, 0.2745, 0.5955], ["O", 0.3427, 0.3313, 0.9346], ["O", 0.5608, 0.1989, 0.888], ["O", 0.7133, 0.2934, 0.0452], ["O", 0.5177, 0.0548, 0.6532], ["O", 0.8758, 0.1015, 0.0667], ["Sm", 0.4648, 0.3837, 0.2842], ["B", 0.5124, 0.6516, 0.4427], ["O", 0.0115, 0.6105, 0.1719], ["O", 0.068, 0.6845, 0.4984], ["O", 0.2701, 0.4445, 0.3208], ["B", 0.8516, 0.2991, 0.6879], ["O", 0.9797, 0.8334, 0.0225], ["O", 0.2812, 0.613, 0.048], ["Sm", 0.7153, 0.0591, 0.6408], ["O", 0.6665, 0.5469, 0.6902], ["B", 0.1794, 0.3896, 0.2699], ["Sm", 0.6407, 0.8559, 0.8851], ["O", 0.2894, 0.7227, 0.7022], ["Sm", 0.7073, 0.1557, 0.1991], ["O", 0.6174, 0.5985, 0.4486], ["O", 0.8204, 0.4401, 0.154], ["O", 0.0038, 0.6811, 0.7047], ["Sm", 0.8525, 0.5377, 0.7732], ["O", 0.8759, 0.1794, 0.6633], ["O", 0.3247, 0.2083, 0.6252], ["Sm", 0.9209, 0.9581, 0.1955], ["O", 0.2539, 0.8659, 0.9969], ["Sm", 0.1418, 0.7526, 0.1279], ["O", 0.792, 0.7161, 0.8926], ["O", 0.679, 0.3552, 0.2931], ["O", 0.7865, 0.7843, 0.3519], ["O", 0.8785, 0.1702, 0.292], ["O", 0.7241, 0.9637, 0.2723], ["Sm", 0.2696, 0.7101, 0.4709], ["Sm", 0.1408, 0.0868, 0.6351], ["Sm", 0.3919, 0.1592, 0.7944], ["B", 0.9846, 0.6716, 0.5889], ["O", 0.6037, 0.0509, 0.0277], ["B", 0.7565, 0.4051, 0.057], ["O", 0.987, 0.535, 0.9169], ["O", 0.2593, 0.9186, 0.522], ["O", 0.4607, 0.9259, 0.851], ["O", 0.5565, 0.7227, 0.7481], ["Sm", 0.4157, 0.9726, 0.0533], ["Sm", 0.3952, 0.8919, 0.6639], ["O", 0.4822, 0.3669, 0.4832], ["Sm", 0.9337, 0.8375, 0.8182], ["O", 0.8712, 0.6458, 0.5624]]}, "run_times": ["r²SCAN and HSE06 on the channel's crystal in our DFT code (4 atoms): 11 s on 16 vCPUs (Intel Xeon).", "melt, quench and vibrations of the glass with PET-MAD, 6 runs (100 atoms): 1,105 to 3,260 s each on 4 vCPUs (AMD EPYC, Intel Xeon).", "r²SCAN relaxation of the glass in our DFT code, 6 runs (100 atoms): 294 to 645 s each on 16 vCPUs (AMD EPYC, Intel Xeon).", "levels of the glass in our DFT code, once with HSE06 and twice with dielectric-dependent PBE0, 6 runs (100 atoms): 169 to 279 s each on 16 vCPUs (AMD EPYC, Intel Xeon).", "melt and quench of the insulator on the channel with PET-MAD, 10 runs (287 atoms): 917 to 2,361 s each on 16 vCPUs (AMD EPYC, Intel Xeon).", "r²SCAN relaxation of the stack in our DFT code, 10 runs (377 atoms): 479 to 1,450 s each on 16 vCPUs (AMD EPYC, Intel Xeon)."]}